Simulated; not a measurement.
{"formula": "TiNi4Rh", "space_group": "F-43m", "property": "relaxed structure and formation energy", "method": {"name": "r²SCAN", "program": "dft", "known_error": "On magnetic metals in our tests, it missed measured formation enthalpies by 0.08 eV per atom and volumes by 2% on average. Its competing phases and elements may have used any of our builds. Put on one zero, their energies agreed within 0.13 meV per atom in nine of ten, but about one magnetic run in fifty ended in another state."}, "notes": ["A learned potential took the relaxation's first steps, and DFT finished it. No distortion of lower symmetry was looked for, except any that an order of spins or orbitals brings, so the crystal may be unstable against one.", "The hull is built from a list of measured and predicted phases of these elements, in the same method. Most of those were relaxed by a learned potential and then loosely by DFT, which in a few left the potential's cell as it was.", "In our tests the cohesive energies of 22 transition metals missed by 0.4 eV per atom on average, and a compound carries its elements' errors in proportion.", "The states at the Fermi level are averaged over about 0.1 eV.", "The formation energy is relative to ω-Ti (lower in r²SCAN than its usual form), ferromagnetic fcc Ni and fcc Rh.", "Our list of phases has no other structure of this formula, so none was compared.", "The calculation leaves out spin–orbit coupling, which is strong on Rh, and can change or remove the moments, and with them the order and any gap.", "r²SCAN can give a metal moments that are too large, or that the real one lacks, and can choose the wrong order."], "values": {"formation_energy_eV_per_atom": -0.288, "energy_above_hull_meV_per_atom": 83, "cohesive_energy_eV_per_atom": 5.08, "band_gap_eV": 0.0, "states_at_fermi_level_per_eV_per_atom": 0.89, "unenhanced_sommerfeld_coefficient_mJ_per_K2_per_mol_of_atoms": 2.09, "density_g_per_cm3": 9.01, "volume_Å3_per_atom": 11.85, "magnetic_order": "ferrimagnetic", "kind_of_order_is_decided_in_this_method": true, "net_moment_μB_per_formula_unit": 1.91, "dimensions_of_bonding": 3, "is_polar": false, "nearest_neighbours_Å": {"Ni–Ni": 2.31, "Ni–Rh": 2.72, "Ti–Ni": 2.73}, "neighbours": {"Ti": "12 Ni at 2.73 Å and 4 Rh at 2.85 Å", "Ni": "6 Ni (3 at 2.31 and 3 at 2.34 Å), 3 Rh at 2.72 Å and 3 Ti at 2.73 Å [icosahedron]", "Rh": "12 Ni at 2.72 Å and 4 Ti at 2.85 Å"}, "lowest_mixture_of_other_formulas": [{"formula": "TiNi2Rh", "space_group": "P4/mmm", "share_of_atoms": 0.667, "formation_energy_eV_per_atom": -0.556, "structure_is_from": "Alexandria"}, {"formula": "Ni", "share_of_atoms": 0.333}], "energy_above_that_mixture_meV_per_atom": 83}, "structure": {"cell": {"a": 6.575}, "sites": [["Ti", "4a", 0, 0, 0], ["Ni", "16e", 0.6242, 0.6242, 0.6242], ["Rh", "4c", 0.25, 0.25, 0.25]], "relaxed_in": "r²SCAN", "before_relaxation": {"source": "a calculated one from the Alexandria database", "space_group": "F-43m", "cell": {"a": 6.639}, "sites": [["Ti", "4a", 0, 0, 0], ["Ni", "16e", 0.6245, 0.6245, 0.6245], ["Rh", "4c", 0.25, 0.25, 0.25]]}}, "run_times": {"relaxation_and_ground_state": ["The learned potential PET-OMat, first guess at the structure, which DFT may not use (6 atoms): 7 s on 4 vCPUs (Intel Xeon).", "r²SCAN single point, 13 runs (6 atoms): from 4 s (9×9×9 k-mesh, light settings) to 50 s (9×9×9 k-mesh, spin-polarised, light settings) on 4 vCPUs, summing to 4.6 min.", "r²SCAN single point, 3 runs (12 atoms, 432 k-points, spin-polarised, light settings): 14 to 35 s each on 16 vCPUs (Intel Xeon), summing to 67 s.", "r²SCAN relaxation (6 atoms, 8×8×8 k-mesh, spin-polarised, 4 steps): 27 s on 4 vCPUs (Intel Xeon).", "r²SCAN single point, 2 runs (6 atoms, 9×9×9 k-mesh, spin-polarised, light settings): 35 to 49 s each on 4 vCPUs.", "r²SCAN single point with band energies (6 atoms, 11×11×11 k-mesh, bands at 108 k-points, spin-polarised): 38 s on 4 vCPUs (Intel Xeon).", "Together these used 47 vCPU-minutes."]}}